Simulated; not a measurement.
{"formula": "Cs2ThI5Cl", "space_group": "I4mm", "property": "band gap under pressure", "method": {"name": "r²SCAN+rVV10, from cells of slightly less and more volume with the shape and atoms relaxed, at 0 K", "program": "dft", "known_error": "In our tests of r²SCAN on nine mostly stiff crystals without moments, the gap's dE/d ln V was on average 1.0 eV from the measured one and its dE/dP 7 meV per GPa, though a soft crystal's error per GPa can be many times that."}, "notes": ["The slopes leave out spin–orbit coupling, which can change them.", "The remaining notes are on the crystal's structure and ground state.", "The gap of a halide in r²SCAN+rVV10 is typically 25 to 35% too narrow, by our tests.", "With spin–orbit coupling a gap in r²SCAN+rVV10 is usually too narrow, so it needn't be nearer the real one than the gap without."], "caution": "Some of these results are doubtful; see the notes after them.", "structure": {"cell": {"a": 8.465, "c": 11.425}, "sites": [["Cs", "4b", 0, 0.5, 0], ["Th", "2a", 0, 0, 0.2431], ["I", "2a", 0, 0, 0.51], ["I", "8c", 0.2564, 0.2564, 0.2523], ["Cl", "2a", 0, 0, 0.0121]], "relaxed_in": "r²SCAN+rVV10", "starting_structure": "a calculated one from the Alexandria database"}, "values": {"gap_slope_with_pressure_meV_per_GPa": -203, "gap_slope_with_log_volume_eV": 2.47, "least_direct_gap_slope_with_log_volume_eV": 2.47, "hydrostatic_bulk_modulus_GPa": 12.1}, "ground_state": {"method": "r²SCAN+rVV10", "program": "dft", "energy_above_hull_meV_per_atom": 13, "band_gap_eV": 3.37, "band_gap_with_spin_orbit_eV": 3.12, "magnetic_order": "none"}, "notes_on_the_results": {"notes": ["With 2% less and more volume (steps of 0.02 in ln V), and the shape and atoms relaxed, the pressure changes by +0.26 and −0.23 GPa, which is a bulk modulus of 12.1 GPa. Each 1% of volume changes a by 0.31% and c by 0.38%.", "The r²SCAN+rVV10 gap changes by −51 meV when squeezed and by +48 meV when stretched, so dE/d ln V is 2.47 eV and dE/dP is −203.4 meV per GPa.", "The gap stays direct, so the least direct gap has nearly the same slope.", "A small strain leads to a lower energy, so the structure may be unstable, and these results are for it with its symmetry kept.", "The remaining notes are on the crystal's structure and ground state.", "Another structure of this formula, one from our own calculations in space group Cm, lies 6 meV per atom below the crystal."]}, "run_times": {"this_property": ["r²SCAN+rVV10 relaxation in a fixed cell, 7 runs (9 atoms, 5×5×5 k-mesh): from 6 s (1 step) to 29 s (5 steps) on 16 vCPUs, summing to 1.9 min.", "r²SCAN+rVV10 single point with band energies, 3 runs (9 atoms, 3×3×3 k-mesh, bands at 32 k-points): 25 to 36 s each on 4 vCPUs (Intel Xeon), summing to 88 s.", "Together these used 37 vCPU-minutes."]}}